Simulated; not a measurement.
{"formula": "Sr5CaZn6", "space_group": "Cmmm", "property": "electric field gradients and quadrupole couplings", "method": {"name": "r²SCAN", "program": "our DFT code", "known_error": "In our tests on 74 crystals, 83 quadrupole couplings of various elements lay typically 10% from the measured ones, and within 25% four times in five, though small ones can be far off."}, "notes": ["The gradients are for atoms at rest. Vzz is the tensor's principal value of largest size. A coupling is the size of eQVzz/h, for the isotope's tabulated quadrupole moment Q (Stone, IAEA, INDC(NDS)-0833, 2021). A site's number counts its element's sites in the structure's order."], "caution": "Some of these results are doubtful; see the notes after them.", "structure": {"cell": {"a": 5.439, "b": 16.335, "c": 7.675}, "sites": [["Sr", "2a", 0, 0, 0], ["Sr", "4i", 0, 0.3321, 0], ["Sr", "4j", 0, 0.3336, 0.5], ["Ca", "2d", 0, 0, 0.5], ["Zn", "4l", 0, 0.5, 0.2623], ["Zn", "8n", 0, 0.1624, 0.2574]], "relaxed_in": "r²SCAN", "starting_structure": "a calculated one from the Alexandria database"}, "values": {"sites": {"Sr1": {"Vzz_1e21_V_per_m2": -1.07, "asymmetry": 0.15, "isotope": "87Sr", "quadrupole_coupling_size_MHz": 7.91, "highest_NQR_line_MHz": 1.32}, "Sr2": {"Vzz_1e21_V_per_m2": 0.11, "asymmetry": 0.04, "isotope": "87Sr", "quadrupole_coupling_size_MHz": 0.796, "highest_NQR_line_MHz": 0.133}, "Sr3": {"Vzz_1e21_V_per_m2": 0.98, "asymmetry": 0.0, "isotope": "87Sr", "quadrupole_coupling_size_MHz": 7.25, "highest_NQR_line_MHz": 1.21}, "Ca": {"Vzz_1e21_V_per_m2": 0.2, "asymmetry": 0.28, "isotope": "43Ca", "quadrupole_coupling_size_MHz": 0.2, "highest_NQR_line_MHz": 0.043}, "Zn1": {"Vzz_1e21_V_per_m2": -0.69, "asymmetry": 0.35, "Vzz_axis": "along a", "isotope": "67Zn", "quadrupole_coupling_size_MHz": 2.04, "highest_NQR_line_MHz": 0.597}, "Zn2": {"Vzz_1e21_V_per_m2": -0.58, "asymmetry": 0.13, "Vzz_axis": "along its bonds to Ca and Sr", "isotope": "67Zn", "quadrupole_coupling_size_MHz": 1.7, "highest_NQR_line_MHz": 0.508}}}, "ground_state": {"method": "r²SCAN", "program": "our DFT code", "energy_above_hull_meV_per_atom": 47, "magnetic_order": "none"}, "repeats": [{"of": "a calculation of field gradients", "report": ["Electric field gradients at Zn, by VASP in r²SCAN, for the crystal at rest. Vzz is the tensor's principal value of largest size, in 10²¹ V/m², and η its asymmetry. C_Q is the size of eQVzz/h, for ⁶⁷Zn, which has spin 5/2 and Q = +122 mb. Every atom is held where it was in our DFT code's calculation of the field gradients.", "Zn1: Vzz = −0.59 along a and η = 0.29, so ⁶⁷Zn has C_Q = 1.75 MHz and its highest NQR line at 0.516 MHz. A coarser mesh of k-points changes it by 5%.", "Zn2: Vzz = −0.49 along its bonds to Ca and Sr and η = 0.12, so ⁶⁷Zn has C_Q = 1.44 MHz and its highest NQR line at 0.431 MHz.", "Of these sites Zn1 counts, since its gradient is the largest.", "Vzz at other sites: Sr1 −1.12, Sr2 +0.12, Sr3 +1.03, Ca +0.20.", "In our tests in r²SCAN, gradients of under 10²¹ V/m² differed between the two codes by 0.09 × 10²¹ or more at one site in ten.", "The number of sites follows from the structure, which the repeat holds, so it isn't checked."]}], "notes_on_the_results": {"notes": ["At Sr1, Sr2, Sr3 and Ca, a coarser mesh of k-points may change the gradient by up to a quarter, or by 0.04 × 10²¹ V/m² where it is small."]}, "run_times": {"this_property": ["Our DFT code, r²SCAN single point with electric field gradients, 2 runs (12 atoms): 8 s (270 k-points) and 13 s (540 k-points) on 16 vCPUs (AMD EPYC)."]}}